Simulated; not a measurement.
{"formula": "LaCrO3", "space_group": "Imma", "property": "refractive index and optical absorption", "method": {"name": "r²SCAN+U by independent particles, moved to HSE06's gap, without excitons, local fields, phonons or spin–orbit coupling", "program": "dft", "known_error": "We have no test on magnets, and in our tests on 54 other crystals with direct gaps over 1.2 eV, it missed the refractive index measured below the gap by 3% on average."}, "notes": ["In a magnet one shift for all transitions is crude, and those within an ion's own shell, which colour many such crystals, are missing. r²SCAN+U misplaces the f levels of La, so the transitions from or to them are unreliable.", "The onsets share the error of HSE06's gap. In our tests on 44 magnetic insulators of 3d metals, HSE06 missed the measured gap, mostly an edge of absorption, by 0.7 eV on average, and was usually too wide.", "Coordinates of k are in the reciprocal axes of the conventional cell.", "The remaining notes are on the crystal's structure and ground state.", "A measured crystal that otherwise matches it is reported with a distortion to a lower symmetry, which the calculated one lacks.", "In our tests on oxides, the gap in r²SCAN with a U missed measured ones by 0.5 eV on average, and was about as often too wide as too narrow.", "r²SCAN+U can choose the wrong magnetic order, or give one to a crystal that really has none."], "structure": {"cell": {"a": 5.476, "b": 7.748, "c": 5.544}, "sites": [["La", "4e", 0, 0.25, 0.494], ["Cr", "4a", 0, 0, 0], ["O", "4e", 0, 0.25, 0.9265], ["O", "8g", 0.25, 0.0401, 0.25]], "relaxed_in": "r²SCAN+U (U = 1 eV on Cr)", "starting_structure": "a calculated one from the Open Quantum Materials Database"}, "values": {"refractive_index_at_long_wavelengths": 2.17, "electronic_permittivity": 4.72, "refractive_index_at_589_nm": 2.22, "refractive_index_at_589_nm_by_polarisation": {"along a": 2.21, "along b": 2.2, "along c": 2.24}, "birefringence_at_long_wavelengths": 0.037, "birefringence_at_589_nm": 0.038, "abbe_number": 35, "onset_of_direct_absorption_at_1_per_μm_eV": 4.7, "onset_above_band_gap_eV": 0.42, "onset_of_direct_absorption_at_10_per_μm_eV": 5.27, "direct_absorption_at_589_nm_per_μm": 0, "efficiency_of_an_ideal_solar_cell_0.5_μm_thick_by_direct_absorption_percent": 0.0}, "ground_state": {"method": "r²SCAN+U", "program": "dft", "energy_above_hull_meV_per_atom": 0, "magnetic_order": "antiferromagnetic"}, "notes_on_the_results": {"notes": ["Every transition is moved up by 1.53 eV, which makes the least direct gap 4.49 eV, as in HSE06. The band gap in HSE06 is 4.28 eV, and without phonons nothing is absorbed between the two.", "The transition across r²SCAN+U's least direct gap, at the zone-boundary point k = (0.5, 0, 0.5), is forbidden or nearly so: its Kane energy 2|p|²/m is under 0.01 eV. The first transition at that point whose mean Kane energy is 1 eV or more lies 1.67 eV higher.", "The polarisations' onsets lie close together: their spread, from where one reaches 1 per μm to where all do, is 0.07 eV.", "Up to 11 eV, the mean ε₂, smoothed by 0.1 eV, has peaks of 7.7 at 7.6 eV, 6.7 at 9.1 eV and 6.7 at 10.0 eV."]}, "run_times": {"this_property": ["HSE06 single point with band energies (10 atoms, 4×4×4 k-mesh, bands at 2 k-points, spin-polarised): 23 s on 16 vCPUs (AMD EPYC).", "r²SCAN+U single point with independent-particle optics (10 atoms, 7×7×7 k-mesh, 105 bands, k·p interpolation between the k-points, spin-polarised): 47 s on 16 vCPUs (AMD EPYC).", "r²SCAN+U single point with independent-particle optics (10 atoms, 7×7×7 k-mesh, 1 k-point for the optics, 50 empty bands, spin-polarised): 29 s on 16 vCPUs (AMD EPYC).", "Together these used 26 vCPU-minutes."]}}